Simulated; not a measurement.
{"formula": "SiC", "space_group": "P3m1", "property": "point defect", "of": {"defect": "Al on Si's site", "site": ["Si", "1b", "1/3", "2/3", 0.2001]}, "method": {"name": "DD-RSH-CAM supercell at one k-point, with the atoms held where r²SCAN left them after a search in PBEsol, and corrected for its size", "program": "VASP 6.6.1, with our DFT code for the band gap and the permittivities, and pydefect 0.10.1 for the correction", "known_error": "Four deep acceptors' levels were 0.4 to 1.2 eV deeper than measured."}, "notes": ["Charges from +1 to −1 were calculated, in a supercell of 120 atoms whose images lie 10.7 Å apart. There, at one mean-value k-point, away from Γ, VASP relaxed ten defect structures with PBEsol, and then, with r²SCAN, the best at each charge that the defect held. A relaxation stops, often at its first step in the second functional, once it is predicted to gain under 4 meV more in the first or 8 meV in the second, and that gain is counted. One that runs out of steps may have up to 50 meV left. The size correction (after Kumagai and Oba) uses a static permittivity of 9.8 to 10.2 by axis. Of three sites it is on the one that is lowest at a charge of −1, by 0.06 and 0.11 eV in PBEsol. Its other charges were started only there, and on another site its levels may differ. Of the five sites that Si has, only three were calculated.", "The remaining notes are on the crystal's structure and ground state.", "The gap in r²SCAN is typically 20 to 30% too narrow, by our tests."], "caution": "Some of these results are doubtful; see the notes after them.", "structure": {"cell": {"a": 3.078, "c": 12.593}, "sites": [["Si", "1a", 0, 0, 0], ["Si", "1a", 0, 0, 0.4005], ["Si", "1b", "1/3", "2/3", 0.2001], ["Si", "1b", "1/3", "2/3", 0.6005], ["Si", "1c", "2/3", "1/3", 0.8003], ["C", "1a", 0, 0, 0.15], ["C", "1a", 0, 0, 0.5509], ["C", "1b", "1/3", "2/3", 0.3505], ["C", "1b", "1/3", "2/3", 0.7505], ["C", "1c", "2/3", "1/3", 0.9503]], "relaxed_in": "r²SCAN", "starting_structure": "a calculated one from the Materials Project"}, "values": {"stable_charges": null, "transition_levels": null}, "ground_state": {"method": "r²SCAN", "program": "our DFT code", "energy_above_hull_meV_per_atom": 0, "magnetic_order": "none"}, "notes_on_the_results": {"notes": ["VASP then ran DD-RSH-CAM on three of the defect's structures and on the perfect cell, with the atoms held. Those are the states that were stable in r²SCAN or might become so, and the hybrid hasn't tested any other charge. The valence-band top is the perfect cell's highest level, moved by r²SCAN's step from its k-point to the true top, and the gap of 2.9 eV is DD-RSH-CAM's by our DFT code. DD-RSH-CAM's share of exact exchange falls from 100% at short range to 15% at long range, which is the inverse of the crystal's electronic permittivity, and is half way between at 0.3 Å.", "Its levels in DD-RSH-CAM aren't settled, since at a charge of 0 a carrier has a wide orbital, which in so small a cell gains up to 0.3 eV too much by exchange with itself.", "Counting from the valence-band top, the study from r²SCAN's energies, in HSE06's gap of 2.6 eV, has (0/−1) at 0.32 eV. That puts (0/−1) 2.31 eV below HSE06's conduction-band bottom. That study's energy at a charge of 0 isn't plain r²SCAN's, whose self-interaction tends to spread a carrier. The trapped hole's energy is taken from its orbital, as calculated in the same structure without that carrier.", "These further numbers aren't settled. By DD-RSH-CAM's own states, at 0 and −1, (0/−1) lies 0.44 eV above the valence-band top. The energy of so spread a hole depends on the cell. At its one k-point, the perfect crystal's highest filled level lies 0.19 eV below the valence-band top, and the hole gains up to 0.25 eV by exchange with itself.", "Another form of this crystal is 1 meV per atom lower, so this one may be unstable to a distortion that this supercell can't hold.", "The remaining notes are on the crystal's structure and ground state.", "Another structure of this formula is level with the crystal within the error of its estimate. The estimate rests on a stored DFT result in VASP's r²SCAN, shifted by a fit to the scale of our DFT code's r²SCAN. Only the shift depends on a structure that a learned potential relaxed."]}, "run_times": {"this_property": ["Our DFT code, r²SCAN DFPT permittivity and Born charges with their ground state (10 atoms, 144 k-points, further k-points of its own for the field's response): 10 s on 16 vCPUs (AMD EPYC).", "Our DFT code, RPA@r²SCAN dielectric matrix at one q-point with its ground state (10 atoms, 9 k-points, 928 empty bands, 150 eV screening cutoff): 17 s on 16 vCPUs (AMD EPYC).", "Our DFT code, DD-RSH-CAM single point (10 atoms, 144 k-points): 21 s on 16 vCPUs (AMD EPYC).", "Our DFT code, DD-RSH-CAM's screened stand-in single point with band energies (10 atoms, 144 k-points, bands at 1 k-point): 26 s on 16 vCPUs (AMD EPYC).", "Our DFT code, r²SCAN single point (10 atoms, 144 k-points): 7 s on 4 vCPUs (AMD EPYC).", "Our DFT code, HSE06 single point with band energies (10 atoms, 144 k-points, bands at 1 k-point): 27 s on 16 vCPUs (AMD EPYC).", "Our DFT code, r²SCAN single point with band energies (10 atoms, 225 k-points, bands at 4 k-points): 5 s on 4 vCPUs (AMD EPYC).", "Our DFT code, r²SCAN DFPT Γ-point phonons, permittivity and Born charges with their ground state (10 atoms, 144 k-points, further k-points of its own for the field's response): 15 s on 16 vCPUs (AMD EPYC).", "pydefect, finite-size charge corrections, 14 runs: 2 to 3 s each on 4 vCPUs (AMD EPYC), summing to 34 s.", "Its runs, timed or not, include those on the perfect crystal, and the semilocal search for the defect's structures."]}}